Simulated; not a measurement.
{"formula": "La4SnAs2Se", "space_group": "P2/m", "property": "Bader charges", "method": {"name": "r²SCAN+rVV10, with Bader's analysis of the density", "program": "our DFT code", "known_error": "In our tests on over 100 crystals, our DFT code's and VASP's mean charges of an element differed by 0.01 e in the median, and by about 0.3 e at most, in perchlorates, where our DFT code's match a calculation with all the electrons."}, "notes": ["Sites are numbered by element in the order of the structure's list, and are given only where an element's atoms differ by 0.05 e or more.", "A Bader charge is not an oxidation state: in a salt it's usually smaller, and in an alloy it also counts how the atoms share the space.", "Our own script averages the atoms' charges, and gives any maximum of the density on a bond between two like atoms of a non-metal or metalloid to those atoms.", "Electrons between the atoms, as in an electride, count as an atom's unless the density has a maximum there.", "The values leave out spin–orbit coupling."], "structure": {"cell": {"a": 7.662, "b": 4.395, "c": 7.696, "beta": 109.16}, "sites": [["La", "2m", 0.2472, 0, 0.739], ["La", "2n", 0.2579, 0.5, 0.2617], ["Sn", "1a", 0, 0, 0], ["As", "1f", 0, 0.5, 0.5], ["As", "1g", 0.5, 0, 0.5], ["Se", "1e", 0.5, 0.5, 0]], "relaxed_in": "r²SCAN+rVV10", "starting_structure": "a calculated one from the Alexandria database"}, "values": {"mean_charges_e": {"La": 1.6, "Sn": -1.61, "As": -1.71, "Se": -1.39}, "charges_of_unlike_sites_e": {"La1": 1.65, "La2": 1.56}, "mean_basin_volumes_Å3": {"La": 23.8, "Sn": 42.2, "As": 36.0, "Se": 35.5}}, "ground_state": {"method": "r²SCAN+rVV10", "program": "our DFT code", "energy_above_hull_meV_per_atom": 52, "magnetic_order": "none"}, "run_times": {"this_property": ["Our DFT code, r²SCAN+rVV10 single point with Bader charges (8 atoms, 384 k-points): 21 s on 16 vCPUs (AMD EPYC)."]}}